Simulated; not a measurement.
{"formula": "La4SbAsTe2", "space_group": "P2/m", "property": "orbital make-up of the electronic states", "method": {"name": "r²SCAN+rVV10, with Löwdin's projections of the states", "program": "our DFT code", "known_error": "In our tests on 61 crystals, our DFT code and VASP agreed within 0.05 eV on a centre and 1 point on a share nine times in ten, but another choice of orbitals often changes a share by 10 to 60% of itself, and typically moves a centre by 0.1 eV, or by 0.3 for an early metal's d and 0.7 for a metal's p."}, "notes": ["Our DFT code projects the states on free atoms' orbitals, made orthogonal by Löwdin's method, and our own script averages over energy, so counts and shares are approximate.", "A shell's centre is the mean energy of the middle 80% of its filled states, over all its element's atoms, and its marks are the means around their 10% and 90% points. Its count includes its share of the bonds, so a formally empty shell has one too.", "Energies are from the Fermi level, and states are counted down to −12 eV, or −17 for La 5d, Sb 5s, Sb 5p, As 4s, As 4p, Te 5s and Te 5p. A shell may have gaps between its marks, so its centre is a mean and needn't be a level. Weight in a distant band can pull a mark far out, and the centre too.", "Densities of states are of both spins, and are converged to about 5%, except beside narrow peaks and in dips. Those at the Fermi level are averaged over about 0.1 eV, so beside a steep edge they take in its tail.", "The rest of the states lies in shells that aren't named, such as most elements' outer s, or in no orbital, as between the atoms. Most metals' empty p shells aren't projected on, so their neighbours' counts and shares take in part of that weight.", "The d shell of La is wide enough to take in part of the neighbours' states, so its weight in the filled states and at the Fermi level can be too high.", "The f shell of La is empty in the free atom, so its count is mixed in from other states, and its weight in the filled states and at the Fermi level depends much on the projection.", "These states are calculated without spin–orbit coupling, which would split Sb 5p and Te 5p."], "values": {"filled_shells": {"La 5d": {"electrons_per_atom": 2.1, "centre_eV": null, "lower_mark_eV": null, "upper_mark_eV": -0.4}, "La 4f": {"electrons_per_atom": 0.2, "centre_eV": -2.12, "lower_mark_eV": -4.5, "upper_mark_eV": -0.2}, "Sb 5s": {"electrons_per_atom": 1.4, "centre_eV": -9.29, "lower_mark_eV": -9.4, "upper_mark_eV": -9.0}, "Sb 5p": {"electrons_per_atom": 3.7, "centre_eV": -2.42, "lower_mark_eV": -3.4, "upper_mark_eV": -2.0}, "As 4s": {"electrons_per_atom": 1.5, "centre_eV": -10.6, "lower_mark_eV": -10.7, "upper_mark_eV": -10.5}, "As 4p": {"electrons_per_atom": 3.8, "centre_eV": -2.62, "lower_mark_eV": -3.4, "upper_mark_eV": -2.2}, "Te 5s": {"electrons_per_atom": 1.6, "centre_eV": -11.98, "lower_mark_eV": -12.2, "upper_mark_eV": -11.7}, "Te 5p": {"electrons_per_atom": 4.4, "centre_eV": -3.72, "lower_mark_eV": -4.5, "upper_mark_eV": -2.6}}, "states_at_the_fermi_level_per_eV_per_atom": 0.44, "mean_states_per_eV_per_atom_in_ranges_from_the_fermi_level": {"−1.5 to 0 eV": 0.17, "−0.3 to 0 eV": 0.42, "0 to 0.3 eV": 0.45, "0 to 1.5 eV": 1.18}, "shares_at_the_fermi_level_percent": {"La 5d": 76, "La 4f": 12, "Te 5p": 4, "Sb 5p": 2, "As 4p": 2, "the rest": 4}, "states_at_the_fermi_level_per_eV_per_atom_of_its_element": {"La 5d": 0.67, "La 4f": 0.11, "Sb 5s": 0.002, "Sb 5p": 0.08, "As 4s": 0.002, "As 4p": 0.056, "Te 5s": 0.002, "Te 5p": 0.069}}, "structure": {"cell": {"a": 7.833, "b": 4.507, "c": 7.907, "beta": 109.14}, "sites": [["La", "2m", 0.2665, 0, 0.7717], ["La", "2n", 0.2547, 0.5, 0.235], ["Sb", "1a", 0, 0, 0], ["As", "1e", 0.5, 0.5, 0], ["Te", "1f", 0, 0.5, 0.5], ["Te", "1g", 0.5, 0, 0.5]], "relaxed_in": "r²SCAN+rVV10", "starting_structure": "a calculated one from the Alexandria database"}, "ground_state": {"method": "r²SCAN+rVV10", "program": "our DFT code", "energy_above_hull_meV_per_atom": 11, "magnetic_order": "none"}, "notes_on_the_results": {"notes": ["Part of La 5d lies far down, among the s bands, which pull its lower mark down to −8.0 eV, and can pull its centre too, which comes out at −2.90 eV, so neither is given as a value.", "Within 1.5 eV of the Fermi level the density of states, per eV and atom and averaged over about 0.1 eV, is highest (6.15) at the upper end of that range. Unaveraged, it is under 0.002, as in a gap or a very light band, from about −1.46 to −1.16 eV."]}, "run_times": {"this_property": ["Our DFT code, r²SCAN+rVV10 single point with density of states (8 atoms, 200 k-points, 1,215-point k-mesh for the density of states): 47 s on 16 vCPUs (AMD EPYC)."]}}